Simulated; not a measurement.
{"subject": "A step of wet etching: the Si–O bond of Si(OSiH₃)₂F–OSiH₃, attacked in water by H₃PO₄, with 3 further water molecules", "context": "The cluster is a free molecule that stands for one site of SiO₂, with no lattice to hold it. The etchant is met in hot phosphoric acid. Clusters and etchants are crossed systematically, so this needn't be a workable etch, and one step's rate isn't a film's etch rate.", "cluster_smiles": "F[Si:1](O[SiH3])(O[SiH3])[O:2][SiH3]", "etchant_smiles": "[OH:3]P(O)(O)=O", "numbered_atoms": "1 is the centre, 2 leaves it, and 3 or an atom like it attacks. Protons on N, O, S and halogens are free to move, so the names are of the starting forms.", "total_charge": 0, "method": {"search": "A learned potential (OrbMol-v2), with a correction for the solvent that we fitted to DFT, searched at random for the complexes, intermediates and saddles, with protons passing directly or by way of the other molecules. It kept only paths on which the named etchant breaks the named bond, though a water may bind the centre too, and which leave the cluster's other bonds whole. So an attack by another of the molecules, on another bond or on a capping group may be faster. Most of that search ran on a quicker network that we taught to copy the potential, which then refined the lowest. All structures are closed shells, so no path by way of radicals, or of the solid's own electrons and holes, was searched.", "structures_and_vibrations": "B3LYP-D4 in PySCF, in a C-PCM continuum of water with SMD's radii (but at least 2 Å for metals), then converged the lowest candidates, followed each saddle downhill to both its ends by relaxations in short steps, and gave the vibrations, by differences of its forces. Its basis is def2-SVP on H to F, and def2-TZVP on heavier atoms without the main groups' f functions, with diffuse functions on N, chalcogens and halogens. Every structure, vibration and energy here is from DFT or beyond. ", "energies": "Final energies are single points by PySCF, in the def2-TZVPD basis with density fitting, in SMD's continuum of water at 25 °C, with SMD18's radii for Br and I and at least 2 Å for each metal. Elements past Kr have def2's scalar-relativistic core potentials, and there is no other relativity, no spin–orbit coupling and no counterpoise correction. The second continuum is C-PCM, with 1.2 times the van der Waals radii (1.32 Å for H, and at least 2.4 Å for metals) and no surface tensions. The values in a vacuum are on the same structures. There most ions with two or more negative charges don't bind their last electrons, which only the basis holds in. CCSD(T) is a composite estimate of its basis limit in a vacuum, with ωB97M-V's solvation energy added: Hartree–Fock in quadruple zeta, MP2's correlation extrapolated from triple and quadruple zeta (both by PySCF), and Psi4's DLPNO-CCSD(T) less its local MP2 in triple zeta, with its normal cut-offs, but for a tight one on pairs and looser ones on triples. The bases are jun-cc-pV(n+d)Z for H, B to F and Al to Cl, cc-pwCVnZ for the d block, and aug-cc-pwCVnZ less its highest diffuse shell for the heavier p block, with core potentials from Cu on. The d block's outer cores and the heavier p block's d shells are correlated, and other cores are frozen. On 14 small reactions of ours, the local approximation was 0.014 eV (0.6% of their mean size) from canonical CCSD(T) on average, and at most 0.04 eV (3%), and bound every complex a little too weakly.", "charges_and_bond_orders": "Charges, Wiberg's bond orders (both in intrinsic atomic orbitals) and frontier levels are ωB97M-V's in SMD. Atoms are numbered by their lines in that point's own structure, and angles are in degrees.", "free_energies": "A free energy adds to each method's energy the zero-point and thermal terms of a rigid rotor and harmonic oscillator, with Grimme's free-rotor entropy for soft modes, at 1 mol/L. Each state is the lowest arrangement that was found for it, with no symmetry number or entropy of conformers, so values are for one bond. Changes of conformer and of hydrogen bonds, the moves of protons away from an intermediate's centre or within the reactants' and products' complexes, and a metal's uptake of water are all taken to be fast.", "barriers_and_rates": "The barrier is the largest rise in free energy along the path, from the separate reactants, their complex, or any intermediate that is reached before that rise's top. B3LYP-D4, with estimated thermal terms, judges which minima off the path are so reached. But where such a minimum seemed deep enough to raise the barrier, and its way in lay within about 30 kJ/mol of that top, ωB97M-V at 25 °C settles it for all methods. Every method's barrier is along the path that is lowest by ωB97M-V, which needn't be its own lowest. Rates are Eyring's, with no tunnelling or recrossing. The continuum is that of pure water at 25 °C at every temperature, which is a rough stand-in for a hot or concentrated bath, and its own entropy is counted in the energy. Bringing molecules together costs a gas's entropy here, so a barrier from the separate reactants probably grows too fast with temperature, by roughly 15 kJ/mol in 100 K, and these rates give no reliable activation energy."}, "known_errors": "These calculations missed their check against measurements, in every method. On 31 measured rates of molecules in water, ωB97M-V's barriers are 13 kJ/mol (17%) off on average, which is over a hundredfold in rate. It orders 49 of 53 clearly different pairs of molecules' rates rightly, but its differences are about as far off as the measured ones are large. Against 19 etch rates of Si, Ge and their compounds, each taken as one site's barrier, it's 27 kJ/mol (30%) off, and orders only 16 of 21 clear pairs rightly, so it doesn't predict selectivities. Its 22 activation energies are 30 kJ/mol (51%) too low on average. No molecule tested an oxidation, fluoride's attack on Si, or any bond of Si or Ge but Si–O, and nothing tested HfO₂, ZrO₂, a low-k film or any III–V compound but AlN. For Si–O bonds, ωB97M-V's barriers are 13 kJ/mol (19%) too high on average for four methylsiloxanes with H₃O⁺ and OH⁻, but 30 (30%) too low against six etch rates of silica. In our own tests, three new searches in place of the one, with an earlier and less thorough way of following them up, moved 102 barriers by 4 kJ/mol (6%) on average, 13 of them by over 10, and by at most 26. Converging and vibrating the structures again in a triple-zeta basis on every atom moved 21 smaller cases' barriers by 1.2 kJ/mol (1.4%) on average, and by at most 4. The forces leave out the grid's response. Adding it, on a finer grid, moved 34 structures' free energies by 0.3 kJ/mol on average (0.4% of a typical barrier), and by at most 3.", "separate_reactants": {"about": "The zero of every level is the cluster alone at 1 mol/L, and the etchant together with its waters at 1 mol/L, each in the continuum.", "cluster": {"centre": "Si2", "centre's_charge": 2.02, "centre's_neighbours": [{"atoms": "Si2–O7", "group": "O(Si), which leaves", "length_ang": 1.605, "bond_order": 0.75, "charge": -1.02, "hydrogen_bonds_accepted": 0}, {"atoms": "Si2–F1", "group": "F", "length_ang": 1.605, "bond_order": 0.63, "charge": -0.58, "hydrogen_bonds_accepted": 0, "angle_from_the_leaving_atom": 107}, {"atoms": "Si2–O3", "group": "O(Si)", "length_ang": 1.606, "bond_order": 0.75, "charge": -1.02, "hydrogen_bonds_accepted": 0, "angle_from_the_leaving_atom": 112}, {"atoms": "Si2–O5", "group": "O(Si)", "length_ang": 1.606, "bond_order": 0.75, "charge": -1.02, "hydrogen_bonds_accepted": 0, "angle_from_the_leaving_atom": 112}], "highest_filled_eV": -11.24, "lowest_empty_eV": 0.705}, "etchant_with_its_waters": {"molecules": "H₃PO₄ + 3 H₂O", "highest_filled_eV": -11.023, "imaginary_modes_counted_as_real_per_cm": ["14i"]}}, "mechanism": "associative: the centre takes a new group, and the bond breaks afterwards", "lowest_path_found": [{"point": "the reactants' complex", "molecules": "Si₄H₉O₃F + H₃PO₄ + 3 H₂O", "free_energy_at_25_C_kJ_per_mol": {"ωB97M-V": 29.6, "PBE0-D3(BJ)": 29.4, "r²SCAN-D4": 27.8, "LC-ωPBE-D3(BJ)": 29.2, "ωB97M-V in C-PCM": 32.0}, "energy_without_thermal_terms_by_ωB97M-V_kJ_per_mol": -47.2, "centre": "Si2", "centre's_charge": 2.0, "centre's_neighbours": [{"atoms": "Si2–O7", "group": "O(Si), which leaves", "length_ang": 1.628, "bond_order": 0.71, "charge": -1.01, "hydrogen_bonds_accepted": 1}, {"atoms": "Si2–F1", "group": "F", "length_ang": 1.605, "bond_order": 0.63, "charge": -0.58, "hydrogen_bonds_accepted": 0, "angle_from_the_leaving_atom": 107}, {"atoms": "Si2–O3", "group": "O(Si)", "length_ang": 1.602, "bond_order": 0.76, "charge": -1.01, "hydrogen_bonds_accepted": 0, "angle_from_the_leaving_atom": 112}, {"atoms": "Si2–O5", "group": "O(Si)", "length_ang": 1.599, "bond_order": 0.77, "charge": -1.01, "hydrogen_bonds_accepted": 0, "angle_from_the_leaving_atom": 110}]}, {"point": "saddle 1", "what": "Between the two ends of its descents, Si2–O13 forms.", "unstable_mode_per_cm": "103i", "that_mode_mostly_changes": ["Si2–O13"], "free_energy_at_25_C_kJ_per_mol": {"ωB97M-V": 50.5, "PBE0-D3(BJ)": 54.3, "r²SCAN-D4": 49.6, "LC-ωPBE-D3(BJ)": 52.2, "ωB97M-V in C-PCM": 52.6}, "energy_without_thermal_terms_by_ωB97M-V_kJ_per_mol": -30.8, "centre": "Si2", "centre's_charge": 1.94, "centre's_neighbours": [{"atoms": "Si2–O7", "group": "O(Si), which leaves", "length_ang": 1.617, "bond_order": 0.76, "charge": -1.0, "hydrogen_bonds_accepted": 0}, {"atoms": "Si2–F1", "group": "F", "length_ang": 1.655, "bond_order": 0.56, "charge": -0.61, "hydrogen_bonds_accepted": 0, "angle_from_the_leaving_atom": 97}, {"atoms": "Si2–O3", "group": "O(Si)", "length_ang": 1.632, "bond_order": 0.71, "charge": -1.0, "hydrogen_bonds_accepted": 1, "angle_from_the_leaving_atom": 118}, {"atoms": "Si2–O5", "group": "O(Si)", "length_ang": 1.643, "bond_order": 0.7, "charge": -1.0, "hydrogen_bonds_accepted": 1, "angle_from_the_leaving_atom": 120}, {"atoms": "Si2–O13", "group": "O(P)", "length_ang": 2.258, "bond_order": 0.21, "charge": -0.99, "hydrogen_bonds_accepted": 0, "angle_from_the_leaving_atom": 81}]}, {"point": "intermediate 1", "what": "an adduct", "molecules": "Si₄H₁₂PO₇F + 3 H₂O", "free_energy_at_25_C_kJ_per_mol": {"ωB97M-V": 42.4, "PBE0-D3(BJ)": 42.8, "r²SCAN-D4": 37.4, "LC-ωPBE-D3(BJ)": 40.7}, "energy_without_thermal_terms_by_ωB97M-V_kJ_per_mol": -38.0, "centre": "Si2", "centre's_charge": 1.9, "centre's_neighbours": [{"atoms": "Si2–O7", "group": "O(Si), which leaves", "length_ang": 1.644, "bond_order": 0.71, "charge": -1.01, "hydrogen_bonds_accepted": 0}, {"atoms": "Si2–F1", "group": "F", "length_ang": 1.711, "bond_order": 0.49, "charge": -0.62, "hydrogen_bonds_accepted": 0, "angle_from_the_leaving_atom": 91}, {"atoms": "Si2–O3", "group": "O(Si)", "length_ang": 1.665, "bond_order": 0.67, "charge": -1.0, "hydrogen_bonds_accepted": 1, "angle_from_the_leaving_atom": 120}, {"atoms": "Si2–O5", "group": "O(Si)", "length_ang": 1.671, "bond_order": 0.67, "charge": -0.99, "hydrogen_bonds_accepted": 1, "angle_from_the_leaving_atom": 121}, {"atoms": "Si2–O13", "group": "O(P)", "length_ang": 1.866, "bond_order": 0.42, "charge": -0.96, "hydrogen_bonds_accepted": 0, "angle_from_the_leaving_atom": 88}]}, {"point": "saddle 2", "what": "Between the two ends of its descents, H29 moves from O15 to O7.", "unstable_mode_per_cm": "582i", "that_mode_mostly_changes": ["O7–H29", "O15–H29"], "free_energy_at_25_C_kJ_per_mol": {"ωB97M-V": 56.8, "PBE0-D3(BJ)": 52.7, "r²SCAN-D4": 45.8, "LC-ωPBE-D3(BJ)": 51.1, "ωB97M-V in C-PCM": 62.7}, "energy_without_thermal_terms_by_ωB97M-V_kJ_per_mol": -14.8, "note": "By ωB97M-V, with the thermal terms, it lies under a neighbouring minimum, and so is no barrier from that side.", "centre": "Si2", "centre's_charge": 1.91, "centre's_neighbours": [{"atoms": "Si2–O7", "group": "O(Si), which leaves", "length_ang": 1.84, "bond_order": 0.45, "charge": -0.91, "hydrogen_bonds_accepted": 1}, {"atoms": "Si2–F1", "group": "F", "length_ang": 1.744, "bond_order": 0.46, "charge": -0.59, "hydrogen_bonds_accepted": 2, "angle_from_the_leaving_atom": 176}, {"atoms": "Si2–O3", "group": "O(Si)", "length_ang": 1.638, "bond_order": 0.72, "charge": -1.01, "hydrogen_bonds_accepted": 0, "angle_from_the_leaving_atom": 93}, {"atoms": "Si2–O5", "group": "O(Si)", "length_ang": 1.643, "bond_order": 0.71, "charge": -1.0, "hydrogen_bonds_accepted": 0, "angle_from_the_leaving_atom": 88}, {"atoms": "Si2–O13", "group": "O(P)", "length_ang": 1.675, "bond_order": 0.62, "charge": -0.97, "hydrogen_bonds_accepted": 0, "angle_from_the_leaving_atom": 89}], "other_changing_bonds": [{"atoms": "O7–H29", "length_ang": 1.212, "bond_order": 0.41}, {"atoms": "O15–H29", "length_ang": 1.207, "bond_order": 0.42}]}, {"point": "intermediate 2", "what": "an adduct", "molecules": "Si₄H₁₂PO₇F + 3 H₂O", "free_energy_at_25_C_kJ_per_mol": {"ωB97M-V": 57.1, "PBE0-D3(BJ)": 56.5, "r²SCAN-D4": 53.9, "LC-ωPBE-D3(BJ)": 54.3, "ωB97M-V in C-PCM": 62.6}, "energy_without_thermal_terms_by_ωB97M-V_kJ_per_mol": -25.2, "centre": "Si2", "centre's_charge": 1.93, "centre's_neighbours": [{"atoms": "Si2–O7", "group": "OH(Si), which leaves", "length_ang": 1.953, "bond_order": 0.36, "charge": -0.85, "hydrogen_bonds_accepted": 0}, {"atoms": "Si2–F1", "group": "F", "length_ang": 1.696, "bond_order": 0.51, "charge": -0.6, "hydrogen_bonds_accepted": 1, "angle_from_the_leaving_atom": 176}, {"atoms": "Si2–O3", "group": "O(Si)", "length_ang": 1.627, "bond_order": 0.74, "charge": -1.01, "hydrogen_bonds_accepted": 0, "angle_from_the_leaving_atom": 90}, {"atoms": "Si2–O5", "group": "O(Si)", "length_ang": 1.639, "bond_order": 0.7, "charge": -1.0, "hydrogen_bonds_accepted": 0, "angle_from_the_leaving_atom": 84}, {"atoms": "Si2–O13", "group": "O(P)", "length_ang": 1.662, "bond_order": 0.64, "charge": -0.97, "hydrogen_bonds_accepted": 0, "angle_from_the_leaving_atom": 87}]}, {"point": "saddle 3", "what": "Between the two ends of its descents, Si2–O7 breaks.", "unstable_mode_per_cm": "105i", "that_mode_mostly_changes": ["Si2–O7"], "free_energy_at_25_C_kJ_per_mol": {"ωB97M-V": 56.8, "PBE0-D3(BJ)": 57.8, "r²SCAN-D4": 55.7, "LC-ωPBE-D3(BJ)": 56.7, "ωB97M-V in C-PCM": 61.7}, "energy_without_thermal_terms_by_ωB97M-V_kJ_per_mol": -23.1, "note": "By ωB97M-V, with the thermal terms, it lies under a neighbouring minimum, and so is no barrier from that side.", "centre": "Si2", "centre's_charge": 1.96, "centre's_neighbours": [{"atoms": "Si2–O7", "group": "OH(Si), which leaves", "length_ang": 2.245, "bond_order": 0.21, "charge": -0.86, "hydrogen_bonds_accepted": 0}, {"atoms": "Si2–F1", "group": "F", "length_ang": 1.658, "bond_order": 0.55, "charge": -0.59, "hydrogen_bonds_accepted": 1, "angle_from_the_leaving_atom": 178}, {"atoms": "Si2–O3", "group": "O(Si)", "length_ang": 1.611, "bond_order": 0.76, "charge": -1.0, "hydrogen_bonds_accepted": 0, "angle_from_the_leaving_atom": 84}, {"atoms": "Si2–O5", "group": "O(Si)", "length_ang": 1.619, "bond_order": 0.73, "charge": -1.0, "hydrogen_bonds_accepted": 0, "angle_from_the_leaving_atom": 80}, {"atoms": "Si2–O13", "group": "O(P)", "length_ang": 1.641, "bond_order": 0.67, "charge": -0.96, "hydrogen_bonds_accepted": 0, "angle_from_the_leaving_atom": 83}]}, {"point": "the products' complex", "molecules": "Si₃H₈PO₆F + SiH₄O + 3 H₂O", "free_energy_at_25_C_kJ_per_mol": {"ωB97M-V": 35.8, "PBE0-D3(BJ)": 30.4, "r²SCAN-D4": 30.8, "LC-ωPBE-D3(BJ)": 32.8, "ωB97M-V in C-PCM": 36.7}, "energy_without_thermal_terms_by_ωB97M-V_kJ_per_mol": -32.5, "centre": "Si2", "centre's_charge": 2.02, "centre's_neighbours": [{"atoms": "Si2–O7", "group": "OH(Si), which leaves", "length_ang": 3.395, "bond_order": 0, "charge": -0.92, "hydrogen_bonds_accepted": 0}, {"atoms": "Si2–F1", "group": "F", "length_ang": 1.61, "bond_order": 0.62, "charge": -0.56, "hydrogen_bonds_accepted": 1}, {"atoms": "Si2–O3", "group": "O(Si)", "length_ang": 1.589, "bond_order": 0.79, "charge": -1.01, "hydrogen_bonds_accepted": 0}, {"atoms": "Si2–O5", "group": "O(Si)", "length_ang": 1.592, "bond_order": 0.78, "charge": -1.01, "hydrogen_bonds_accepted": 0}, {"atoms": "Si2–O13", "group": "O(P)", "length_ang": 1.635, "bond_order": 0.69, "charge": -0.97, "hydrogen_bonds_accepted": 0}]}], "barrier": {"at_25_C_kJ_per_mol": {"ωB97M-V": 57.1, "PBE0-D3(BJ)": 57.8, "r²SCAN-D4": 55.7, "LC-ωPBE-D3(BJ)": 56.7, "ωB97M-V in C-PCM": 62.7}, "range_over_the_methods_kJ_per_mol": 7.0, "that_range_as_percent_of_ωB97M-V's_barrier": 12, "by_ωB97M-V_it_runs": "from the separate reactants to intermediate 2", "its_parts_by_ωB97M-V_kJ_per_mol": {"energy_in_a_vacuum": -103.4, "the_continuum": 78.2, "zero_point_energy": 13.9, "thermal_enthalpy": -5.3, "minus_T_times_entropy": 73.7}, "the_same_rise_by_the_structures'_B3LYP-D4_kJ_per_mol": 56.5}, "rates": [{"celsius": 25, "barrier_by_ωB97M-V_kJ_per_mol": 57.1, "log10_of_the_rate_per_second_with_1_mol_per_L_of_etchant": {"ωB97M-V": 2.8, "PBE0-D3(BJ)": 2.7, "r²SCAN-D4": 3.0, "LC-ωPBE-D3(BJ)": 2.9, "ωB97M-V in C-PCM": 1.8}, "log10_of_the_dilute_rate_constant_from_the_separate_reactants_by_ωB97M-V_L_per_mol_s": 2.8}, {"celsius": 80, "barrier_by_ωB97M-V_kJ_per_mol": 69.8, "log10_of_the_rate_per_second_with_1_mol_per_L_of_etchant": {"ωB97M-V": 2.5, "PBE0-D3(BJ)": 2.4, "r²SCAN-D4": 2.7, "LC-ωPBE-D3(BJ)": 2.6, "ωB97M-V in C-PCM": 1.7}}, {"celsius": 160, "barrier_by_ωB97M-V_kJ_per_mol": 88.4, "log10_of_the_rate_per_second_with_1_mol_per_L_of_etchant": {"ωB97M-V": 2.3, "PBE0-D3(BJ)": 2.3, "r²SCAN-D4": 2.5, "LC-ωPBE-D3(BJ)": 2.4, "ωB97M-V in C-PCM": 1.6}}], "another_path": {"mechanism": "associative: the centre takes a new group, and the bond breaks afterwards", "points": ["the reactants' complex", "saddle 1", "intermediate 1", {"point": "saddle 4", "what": "Between the two ends of its descents, Si2–O7 breaks, H27 moves from O15 to O11 and H28 moves from O12 to O7.", "unstable_mode_per_cm": "682i", "that_mode_mostly_changes": ["O12–H28", "O7–H28"], "free_energy_at_25_C_kJ_per_mol": {"ωB97M-V": 68.3, "PBE0-D3(BJ)": 58.9, "r²SCAN-D4": 52.9, "LC-ωPBE-D3(BJ)": 60.2, "ωB97M-V in C-PCM": 74.2}, "energy_without_thermal_terms_by_ωB97M-V_kJ_per_mol": -4.0, "centre": "Si2", "centre's_charge": 1.92, "centre's_neighbours": [{"atoms": "Si2–O7", "group": "OH(Si), which leaves", "length_ang": 1.891, "bond_order": 0.41, "charge": -0.9, "hydrogen_bonds_accepted": 0}, {"atoms": "Si2–F1", "group": "F", "length_ang": 1.714, "bond_order": 0.49, "charge": -0.6, "hydrogen_bonds_accepted": 1, "angle_from_the_leaving_atom": 177}, {"atoms": "Si2–O3", "group": "O(Si)", "length_ang": 1.645, "bond_order": 0.69, "charge": -1.0, "hydrogen_bonds_accepted": 0, "angle_from_the_leaving_atom": 87}, {"atoms": "Si2–O5", "group": "O(Si)", "length_ang": 1.639, "bond_order": 0.72, "charge": -1.01, "hydrogen_bonds_accepted": 0, "angle_from_the_leaving_atom": 91}, {"atoms": "Si2–O13", "group": "O(P)", "length_ang": 1.671, "bond_order": 0.64, "charge": -0.97, "hydrogen_bonds_accepted": 0, "angle_from_the_leaving_atom": 89}], "other_changing_bonds": [{"atoms": "O7–H28", "length_ang": 1.18, "bond_order": 0.44}, {"atoms": "O11–H27", "length_ang": 1.371, "bond_order": 0.28}, {"atoms": "O12–H28", "length_ang": 1.24, "bond_order": 0.39}, {"atoms": "O15–H27", "length_ang": 1.086, "bond_order": 0.55}]}, "the products' complex"], "barrier_at_25_C_kJ_per_mol": {"ωB97M-V": 68.3, "PBE0-D3(BJ)": 58.9, "r²SCAN-D4": 52.9, "LC-ωPBE-D3(BJ)": 60.2, "ωB97M-V in C-PCM": 74.2}}, "net_reaction": {"about": "That bond's reaction with the neutral reagent, between separate molecules in the continuum with no explicit water, each at 1 mol/L but for water, which is pure. Against eight measured equilibria, ωB97M-V's net reactions are 28 kJ/mol (109%) too favourable for the four in which HF replaces a borate's OH, and 6 (47%) off on average for the rest.", "smiles": "F[Si](O[SiH3])(O[SiH3])O[SiH3] + O=P(O)(O)O >> O=P(O)(O)O[Si](F)(O[SiH3])O[SiH3] + O[SiH3]", "free_energy_at_25_C_kJ_per_mol": {"ωB97M-V": 15.3, "PBE0-D3(BJ)": 15.4, "r²SCAN-D4": 16.6, "LC-ωPBE-D3(BJ)": 13.8, "CCSD(T)": 17.0, "ωB97M-V in C-PCM": 20.5}, "energy_without_thermal_terms_by_ωB97M-V_kJ_per_mol": 4.8}, "starts_in_the_search": 10794, "series": ["Si–OSiH₃, with F or OSiH₃ on the centre, in which what changes is the number of OSiH₃ groups on the centre", "Si(OSiH₃)₂R–OSiH₃, in which what changes is the group R on the centre", "Si(OSiH₃)₂F–OSiH₃ with each etchant"], "structures_ang": {"the separate cluster": ["F -1.086 2.367 -0.563", "Si -0.433 0.937 -0.238", "O 0.934 1.213 0.558", "Si 2.558 0.988 0.772", "O -1.490 0.125 0.658", "Si -1.911 -0.629 2.069", "O -0.168 0.209 -1.644", "Si -0.313 -1.086 -2.662", "H 3.202 2.317 0.859", "H 2.765 0.236 2.030", "H 3.104 0.226 -0.376", "H -2.403 -1.984 1.737", "H -2.980 0.158 2.723", "H -0.724 -0.715 2.952", "H 1.004 -1.755 -2.765", "H -0.735 -0.583 -3.988", "H -1.322 -2.026 -2.122"], "the reactants' complex": ["F 1.988 -3.886 0.644", "Si 1.199 -2.489 0.597", "O 0.299 -2.530 -0.728", "Si -0.614 -1.833 -1.917", "O 0.368 -2.371 1.958", "Si -1.018 -1.992 2.783", "O 2.328 -1.317 0.531", "Si 3.595 -0.830 -0.454", "O 1.436 0.886 1.995", "P 0.409 1.416 0.920", "O -0.555 0.213 0.634", "O 1.289 1.622 -0.364", "O -0.281 2.639 1.403", "O -2.049 3.355 -0.598", "O -2.958 0.850 0.024", "O -0.136 2.444 -2.363", "H -1.987 -1.603 -1.418", "H -0.647 -2.788 -3.047", "H 0.002 -0.561 -2.351", "H -0.840 -0.707 3.489", "H -1.230 -3.074 3.772", "H -2.166 -1.937 1.853", "H 4.139 0.409 0.134", "H 3.090 -0.606 -1.824", "H 4.617 -1.901 -0.457", "H 1.900 0.065 1.717", "H -1.528 0.446 0.395", "H 0.765 1.916 -1.190", "H -2.483 4.221 -0.570", "H -1.454 3.310 0.188", "H -3.246 0.344 -0.752", "H -2.833 1.777 -0.292", "H -0.497 1.683 -2.844", "H -0.901 2.829 -1.870"], "saddle 1": ["F -0.918 -1.050 -2.890", "Si -0.168 -0.561 -1.498", "O -0.606 1.010 -1.520", "Si -2.005 1.903 -1.468", "O -0.986 -1.547 -0.469", "Si -1.723 -3.026 -0.704", "O 1.344 -0.929 -1.938", "Si 2.873 -1.040 -1.315", "O -0.466 1.796 1.570", "P 0.970 1.199 1.302", "O 1.832 2.385 0.789", "O 1.628 0.870 2.685", "O 0.905 0.004 0.407", "O 1.640 2.778 -1.739", "O 0.091 -0.811 3.939", "O -1.848 -0.406 1.973", "H -2.921 1.338 -0.453", "H -2.657 1.868 -2.799", "H -1.627 3.289 -1.128", "H -1.984 -3.573 0.644", "H -0.814 -3.917 -1.461", "H -2.997 -2.852 -1.437", "H 2.922 -1.954 -0.153", "H 3.690 -1.621 -2.409", "H 3.425 0.287 -0.970", "H -1.136 1.071 1.759", "H 1.795 2.561 -0.222", "H 1.094 0.190 3.227", "H 0.904 2.162 -1.922", "H 2.401 2.419 -2.223", "H -0.681 -0.815 3.328", "H 0.427 -1.721 3.936", "H -2.814 -0.461 2.024", "H -1.589 -0.848 1.135"], "intermediate 1": ["F -0.937 -0.997 -2.577", "Si -0.082 -0.467 -1.194", "O -0.588 1.103 -1.415", "Si -2.027 1.719 -1.966", "O -0.982 -1.479 -0.216", "Si -1.902 -2.804 -0.639", "O 1.349 -0.966 -1.834", "Si 2.927 -1.015 -1.354", "O -0.421 1.748 1.743", "P 0.986 1.189 1.341", "O 1.828 2.383 0.850", "O 1.731 0.681 2.605", "O 0.853 0.069 0.330", "O 1.580 2.893 -1.613", "O 0.307 -0.971 3.937", "O -1.795 -0.419 2.216", "H -3.153 0.910 -1.447", "H -2.060 1.740 -3.447", "H -2.118 3.105 -1.453", "H -2.251 -3.463 0.641", "H -1.118 -3.735 -1.481", "H -3.145 -2.402 -1.333", "H 3.097 -1.847 -0.139", "H 3.681 -1.633 -2.471", "H 3.461 0.344 -1.108", "H -1.084 1.020 1.975", "H 1.772 2.622 -0.161", "H 1.208 -0.011 3.168", "H 0.830 2.284 -1.783", "H 2.322 2.540 -2.131", "H -0.539 -0.916 3.434", "H 0.606 -1.889 3.842", "H -2.759 -0.464 2.312", "H -1.573 -0.868 1.366"], "saddle 2": ["F -1.498 -0.676 0.862", "Si -0.117 -0.558 -0.196", "O -1.039 0.134 -1.361", "Si -0.845 0.874 -2.822", "O 0.110 -2.183 -0.108", "Si -0.628 -3.495 0.575", "O 1.403 -0.482 -1.231", "Si 2.110 -1.814 -1.974", "O 0.551 1.774 3.012", "P 0.698 1.925 1.462", "O 1.971 2.602 1.096", "O -0.516 2.731 0.892", "O 0.626 0.472 0.896", "O -1.094 -0.140 3.594", "O 2.783 1.503 -1.142", "O -2.860 1.705 1.257", "H -0.321 -0.080 -3.828", "H -2.181 1.355 -3.243", "H 0.083 2.024 -2.703", "H -2.020 -3.626 0.085", "H 0.158 -4.680 0.163", "H -0.624 -3.381 2.052", "H 3.136 -1.234 -2.872", "H 2.771 -2.702 -0.994", "H 1.109 -2.550 -2.772", "H -0.112 1.054 3.307", "H -1.334 -0.456 2.699", "H -1.457 2.371 1.061", "H 2.077 0.525 -1.197", "H -1.927 0.172 3.983", "H 2.562 2.092 -1.883", "H 2.545 2.001 -0.296", "H -2.637 0.773 1.063", "H -3.480 1.972 0.561"], "intermediate 2": ["F -1.878 -0.601 -0.986", "Si -0.217 -0.285 -0.854", "O 0.030 -0.307 -2.462", "Si 1.234 -0.331 -3.591", "O 0.072 -1.606 0.071", "Si -0.690 -3.007 0.512", "O 1.683 0.063 -0.571", "Si 2.735 -0.975 0.256", "O 0.008 1.193 2.271", "P -0.378 2.121 1.073", "O 0.599 3.221 0.897", "O -1.832 2.671 1.307", "O -0.508 1.214 -0.196", "O 2.450 2.443 -0.927", "O -3.448 0.595 0.969", "O -1.956 -0.212 3.146", "H 2.203 -1.412 -3.291", "H 0.593 -0.583 -4.901", "H 1.937 0.973 -3.622", "H -1.208 -3.707 -0.687", "H 0.325 -3.844 1.190", "H -1.804 -2.715 1.443", "H 2.349 -1.104 1.674", "H 2.776 -2.283 -0.424", "H 4.052 -0.306 0.154", "H -0.738 0.587 2.634", "H 2.227 2.758 -1.818", "H -2.548 1.974 1.190", "H 2.023 1.029 -0.767", "H 1.818 2.894 -0.312", "H -3.076 0.134 0.189", "H -4.407 0.644 0.833", "H -1.805 -1.170 3.166", "H -2.620 -0.065 2.433"], "saddle 3": ["F -2.027 -0.552 -1.042", "Si -0.395 -0.288 -0.913", "O -0.036 -0.322 -2.483", "Si 1.236 -0.361 -3.543", "O -0.022 -1.545 0.037", "Si -0.607 -3.006 0.550", "O 1.807 0.062 -0.655", "Si 2.801 -0.974 0.198", "O -0.020 1.106 2.223", "P -0.379 2.078 1.055", "O 0.612 3.167 0.912", "O -1.825 2.644 1.286", "O -0.501 1.209 -0.251", "O 2.537 2.544 -0.899", "O -3.552 0.660 1.010", "O -2.007 -0.239 3.116", "H 2.151 -1.477 -3.220", "H 0.643 -0.577 -4.882", "H 1.964 0.927 -3.528", "H -1.107 -3.779 -0.610", "H 0.515 -3.716 1.198", "H -1.704 -2.792 1.522", "H 2.404 -1.059 1.621", "H 2.755 -2.311 -0.428", "H 4.176 -0.424 0.108", "H -0.784 0.523 2.592", "H 2.307 2.890 -1.775", "H -2.562 1.964 1.188", "H 2.120 1.017 -0.791", "H 1.861 2.916 -0.280", "H -3.276 0.190 0.200", "H -4.513 0.782 0.945", "H -1.886 -1.201 3.115", "H -2.687 -0.058 2.426"], "the products' complex": ["F -1.240 -2.025 -0.558", "Si 0.088 -1.230 -0.119", "O 0.996 -2.281 0.653", "Si 2.247 -2.808 1.600", "O 0.762 -0.625 -1.429", "Si 1.054 0.406 -2.688", "O 2.884 0.197 1.175", "Si 4.055 0.429 0.039", "O -1.530 1.825 2.096", "P -0.386 1.525 1.091", "O -0.683 2.168 -0.296", "O 0.936 1.960 1.604", "O -0.454 -0.051 0.876", "O -3.811 0.766 1.804", "O -2.743 1.589 -1.648", "O -3.768 -0.666 -0.514", "H 2.223 -2.121 2.907", "H 2.023 -4.259 1.798", "H 3.534 -2.605 0.902", "H 1.788 1.587 -2.188", "H 1.873 -0.325 -3.678", "H -0.236 0.814 -3.291", "H 4.176 1.868 -0.306", "H 3.757 -0.336 -1.198", "H 5.341 -0.064 0.589", "H -2.457 1.379 1.952", "H -1.547 1.913 -0.811", "H 2.203 0.900 1.337", "H -4.000 0.180 2.554", "H -3.833 0.186 1.002", "H -2.436 1.384 -2.545", "H -3.153 0.753 -1.312", "H -3.083 -1.356 -0.550", "H -4.580 -1.077 -0.850"], "saddle 4": ["F -0.926 -1.781 -0.209", "Si 0.555 -0.934 -0.055", "O 0.829 -0.973 -1.676", "Si -0.006 -1.323 -3.056", "O 1.185 -2.079 0.935", "Si 2.500 -2.232 1.922", "O 2.139 0.088 0.090", "Si 3.329 0.191 -1.091", "O -0.707 1.752 2.659", "P -0.065 1.776 1.229", "O -0.757 2.768 0.326", "O 1.440 1.973 1.399", "O -0.286 0.332 0.639", "O -3.186 1.015 2.509", "O -2.391 1.870 -1.274", "O -3.161 -0.222 -0.005", "H -0.378 -2.756 -3.105", "H -1.229 -0.486 -3.134", "H 0.889 -1.003 -4.191", "H 2.545 -1.130 2.911", "H 2.350 -3.525 2.628", "H 3.757 -2.249 1.138", "H 2.880 1.006 -2.241", "H 3.720 -1.166 -1.521", "H 4.475 0.864 -0.436", "H -1.701 1.514 2.646", "H -1.656 2.289 -0.592", "H 1.950 1.038 0.763", "H -3.249 0.560 1.637", "H -3.808 1.757 2.455", "H -1.934 1.598 -2.090", "H -2.745 1.016 -0.827", "H -3.945 -0.693 -0.330", "H -2.413 -0.858 -0.052"]}, "run_times": ["search by a learned potential (OrbMol-v2) plus a model of solvation (34 atoms): 1,174 s on 32 vCPUs (AMD EPYC).", "convergence of saddles, with the descents to their ends, by B3LYP-D4 in C-PCM water, in PySCF, 4 runs (34 atoms): 1,474 to 2,634 s each on 16 vCPUs (AMD EPYC, Intel Xeon).", "relaxation of the lowest candidates by B3LYP-D4 in C-PCM water, in PySCF, 5 runs (34 atoms): 79 to 937 s each on 16 vCPUs (AMD EPYC, Intel Xeon).", "vibrations by B3LYP-D4 in C-PCM water, in PySCF, 16 runs (34 atoms): 702 to 1,013 s each on 32 vCPUs (AMD EPYC, Intel Xeon).", "search by a learned potential (OrbMol-v2) plus a model of solvation, 3 runs (17 to 19 atoms): 192 to 428 s each on 16 vCPUs (AMD EPYC, Intel Xeon).", "relaxation of the lowest candidates by B3LYP-D4 in C-PCM water, in PySCF, 2 runs (17 to 19 atoms): 213 to 430 s each on 8 vCPUs (AMD EPYC).", "vibrations by B3LYP-D4 in C-PCM water, in PySCF, 3 runs (17 to 19 atoms): 212 to 484 s each on 16 vCPUs (AMD EPYC).", "relaxation of the lowest candidates by B3LYP-D4 in C-PCM water, in PySCF, 3 runs (6 to 17 atoms): 17 to 276 s each on 4 vCPUs (AMD EPYC).", "search by a learned potential (OrbMol-v2) plus a model of solvation, 2 runs (6 to 8 atoms): 18 to 161 s each on 4 vCPUs (AMD EPYC).", "vibrations by B3LYP-D4 in C-PCM water, in PySCF, 2 runs (6 to 8 atoms): 21 to 79 s each on 4 vCPUs (AMD EPYC).", "def2-TZVPD single points in PySCF, in four functionals in SMD water, and in ωB97M-V also in C-PCM and a vacuum, 8 runs (34 atoms): 1,153 to 1,852 s each on 8 vCPUs (AMD EPYC, Intel Xeon).", "def2-TZVPD single points in PySCF, in four functionals in SMD water, and in ωB97M-V also in C-PCM and a vacuum, 5 runs (6 to 19 atoms): 39 to 495 s each on 4 vCPUs (AMD EPYC)."]}